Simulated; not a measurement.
{"film": "amorphous In–Ga oxide (In:Ga = 3:1)", "defect": "one added O", "series": "Added O atoms in amorphous In–Ga oxide (In:Ga = 3:1), from site to site", "method": "Plane-wave PAW DFT in our DFT code, at the one k-point (¼, ¼, ¼) and at the film's own fixed lattice. r²SCAN found the structures, with the middle of a smooth cutoff at 330 eV in the searches and then at 540 eV. HSE06, DD-PBE0 and HISS are single points at those structures, at 510 eV. DD-PBE0 has 1/ε∞ = 0.255 of exact exchange, by the film's calculated ε∞, and HISS is a double range-separated hybrid. An even number of electrons was relaxed without spin, and then tested for a lower magnetic state in r²SCAN, but in the hybrids only at a peroxide's saddles with a narrow gap. \"HSE06, relaxed\" is no single point, but has each structure converged again in HSE06. At each charge DFT relaxed starting structures about the site. Where a first round of those gave a form of the wanted sort, with an even number of electrons, a learned potential proposed more. The lowest form of that sort was taken, which needn't be the lowest in the cell. Where hops were searched, it then settled, step by step, into any lower minimum that it reaches with its charge kept, either over less than 0.2 eV or, if that minimum is no hop away, by a way no higher than its lowest hop. The film wasn't annealed about it. At −2 the added O is an oxide ion like the rest, and is taken to be the one that is left over when all O are matched to the perfect film's sites by the least movement. At 0 two O are bonded, as a peroxide. The first starts lay within about 3.5 Å of the chosen O, and were followed wherever they relaxed to. The charge −1, which has one hole within 4.2 Å of the added O, was searched from their forms. A single hole counts as trapped if two atoms have at least 0.45 of its spin in r²SCAN, by Hirshfeld's moments. r²SCAN tends to spread a hole, and to distort the film too little about it. It may find none where a hybrid would, and the hybrids' single points may bind one too weakly. That, or a missed form, would make the correlation energy U too low. So a hole was also relaxed in HSE06 directly, with the metals pushed back from one O near the defect, and the spin set there. It began from r²SCAN's lowest minimum, or from the form with no hole, and r²SCAN's starts may include its result. In \"HSE06, relaxed\", levels and comparisons between sites take the lower of the two forms, unless that hole went over 4.2 Å away. Where it's over 0.1 eV the lower, those comparisons leave out the other methods' values that involve this charge, as a film's means always do. They leave out those values in every method where HSE06's hole didn't stay at the defect, and r²SCAN's lies over 0.2 eV above one that spread or went elsewhere. A formation energy has the Fermi level at the same method's conduction edge, counts O from ½O₂ at rest, and has Kumagai and Oba's correction for a charge's images. A level (q/q′) is the Fermi level at which those charges' lowest forms tie. Unless they say otherwise, levels are counted from the same method's conduction edge in the perfect cell, with its atoms at rest, so a positive one is in the band. The valence edge is that cell's highest filled level, and a level under it means that the holes would rather be in the band. Two charges' forms may lie at different places, and what is calculated from both then includes the energy of that move. The edges are from a 2×2×2 mesh through Γ. Electrons that spread over more than a quarter of the atoms are the band's, and give no value. Atoms' charges and spins, lengths and harmonic wavenumbers are r²SCAN's, the last with all but the defect's own atoms held. A free energy adds the ideal gases, those atoms' modes and an O₂'s spin states, less the chosen O's three modes for each O of the film that those atoms include or replace, and no other change in the film's vibrations or edges. To see whether the glass itself had relaxed, each of r²SCAN's forms was undone and relaxed, which can miss a gain. A form one hop away wasn't, and may include one. It's the end of a hop that was recorded, and others may end lower. In, Ga and Zn count as bonded to O, F or N within 2.65, 2.35 and 2.5 Å, and to Cl within 0.35 more. Two anions are bonded within 2.1 Å, or 2.3 with Cl. A metal's count of O leaves out an added O₂. Its bond to O is broken or made if it passes that length by 0.15 Å on both sides. Coordinates are in Å from the middle of the defect's anions, or from the O that has most of a lone hole, as are a form's distances to the chosen site and to other forms. The film's change leaves out any atom that is added or taken out, with its bonds.", "film's_making": "The film is modelled by 8 cubic, periodic and stoichiometric cells of 180 atoms, with no surface and no hydrogen of their own. A learned potential cooled each from a melt, at 10 K/ps from 1,900 to 700 K, at no pressure. r²SCAN relaxed the cells to zero pressure, though a cube keeps a shear stress of about 1 GPa, and aged them: it put a vacancy (neutral, and +2) or a proton at each O, or a hydride beside each metal atom, relaxed, undid that and relaxed again, and kept any form that was over 0.04 eV lower with no O–O or metal–metal bond. A wider search can still find lower ones. A sputtered or ALD film isn't made so, and its structure may differ.", "known_errors": "At 30 sites of ten such defects in three compositions, r²SCAN's search was repeated with up to twice the starts and other random shakes. Of their 55 forms, 51 kept their energy within 0.05 eV. The other four differed by 0.3 to 0.5 eV (20 to 35% of r²SCAN's mean gap), two each way, so a search can miss a lower form. In cells four times as large, relaxed again in r²SCAN at the lower cutoff and with no new search, 55 formation energies moved by 0.13 eV, and 39 levels by 0.12 (root mean squares; both about 9% of that gap). Those of charged added O, of two holes and of two trapped electrons moved by up to 0.5. At the same structures, 16 r²SCAN levels differed in VASP by 0.04 eV, and 47 formation energies by 0.08 (root mean squares; 3 and 6% of that gap). From each method's conduction edge, 27 two-electron levels of added O, and of N, F or Cl in an O's place, lay on average 0.60 eV higher in r²SCAN than in the RPA with G₀W₀'s edge, and 0.42 higher in HSE06 (20 and 14% of G₀W₀'s gap). DD-PBE0's and HISS's differed from the RPA's by 2 and 4% of it (root mean squares).", "lab_check": "No energy or level of this defect in an amorphous film was compared with a measurement, so those and their trends with composition are unchecked. We found no sound measured energy of a peroxide of In, Ga or Zn. In crystals, the enthalpies of making Li₂O₂, SrO₂ and BaO₂ from their metals' oxides and O₂ were compared with measured ones, at 298 K and with r²SCAN's harmonic modes. HSE06's were too high by 0.29 eV for each added O (a root mean square; 49% of their size), which misses our bar of 0.2 eV, DD-PBE0's by 49%, HISS's by 41% and r²SCAN's by 27%. HSE06's changes between metals were off by 17% of the measured changes, within our bar of 50%. HSE06's gap of amorphous InGaZnO₄ is 21% under measured ones, and DD-PBE0's and HISS's are 8 to 9% over.", "cell": {"atoms": "In54 Ga18 O108", "side_Å": 13.35, "film's_density_g/cm³": 6.51}, "site": "cell 3, site 144, an O that was chosen at random, apart from its cell's others", "cell's_gap_eV": {"r²SCAN": 1.28, "HSE06": 2.26, "DD-PBE0": 3.0, "HISS": 3.2, "HSE06, relaxed": 2.31}, "calculated_static_permittivity_in_the_correction": 15.0, "charges": [{"charge": "0", "starting_structures": "51", "it_is": "a peroxide ion", "bonds": ["O–O at 1.463 Å"], "its_anions": [{"atom": "O", "its_metals_(and_how_many_O_each_has)": "Ga at 1.90 Å (4 O), In at 2.24 Å (6 O), In at 2.45 Å (6 O)", "Bader_charge_e": -0.77}, {"atom": "O", "its_metals_(and_how_many_O_each_has)": "In at 2.18 Å (5 O), In at 2.28 Å (6 O)", "Bader_charge_e": -0.65}], "from_the_chosen_site_Å": 3.08, "film's_change": {"furthest_move": "O by 0.49 Å", "bonds_broken": "1 In–O"}, "atoms_within_3.5_Å_xyz": "O -0.27 -0.60 0.32; O 0.27 0.60 -0.32; Ga -1.29 0.15 1.73; In 0.86 0.23 -2.39; In 1.58 1.58 1.27; In -1.40 -2.04 -0.96; O -0.02 1.13 2.61; O 2.41 -0.42 1.54; In 1.05 -2.11 1.73; O -2.08 -0.30 -2.08; O 0.33 -1.83 -2.30; O -2.88 0.74 1.15; O -1.16 -1.57 2.54; O 0.32 -3.20 -0.02; O 2.48 2.12 -0.48; O 2.67 -0.76 -1.87; O 0.51 2.28 -2.42; Ga 1.82 -2.55 -1.34", "its_own_atoms'_wavenumbers_cm⁻¹": [923, 550, 451, 342, 309, 201], "formation_energy_eV": {"r²SCAN": 0.79, "HSE06": 0.89, "DD-PBE0": 0.88, "HISS": 0.68, "HSE06, relaxed": 0.89}, "to_add_for_a_free_energy_eV": {"against": "0.2 bar of O₂"}}, {"charge": "−1", "starting_structures": "17, of which 11 trapped their charge on other atoms", "its_anions": [{"atom": "O", "its_metals_(and_how_many_O_each_has)": "Ga at 2.02 Å (5 O), In at 2.24 Å (5 O), In at 2.38 Å (6 O)", "Bader_charge_e": -0.94, "spin": 0.61}], "atoms_with_at_least_0.1_of_the_hole's_spin": [{"atom": "O", "its_metals_(and_how_many_O_each_has)": "Ga at 2.02 Å (5 O), In at 2.24 Å (5 O), In at 2.38 Å (6 O)", "Bader_charge_e": -0.94, "spin": 0.61, "is_the_defect's_own_atom": true}, {"atom": "O", "its_metals_(and_how_many_O_each_has)": "Ga at 1.97 Å (5 O), In at 2.19 Å (6 O), In at 2.28 Å (7 O), In at 2.48 Å (6 O)", "Bader_charge_e": -1.14, "spin": 0.3, "from_the_first_Å": 2.29, "is_the_defect's_own_atom": false}], "from_the_chosen_site_Å": 2.01, "film's_change": {"furthest_move": "In by 1.15 Å", "move_over_0.5_Å": "1 In and 2 O", "bonds_broken": "3 In–O", "bonds_made": "3 In–O"}, "atoms_within_3.5_Å_xyz": "O 0.00 0.00 0.00; Ga 0.54 -1.86 -0.56; In -1.94 -0.54 0.99; O 1.80 -1.18 0.79; In 0.87 2.21 0.20; O -0.12 2.05 -1.74; O -1.21 -2.18 -1.11; O -0.70 -1.26 2.51; Ga -1.85 1.37 -1.83; O -2.85 0.38 -0.67; O 1.15 1.67 2.29; O 2.88 1.40 -0.04; O 1.80 -1.95 -1.94; In 3.30 -0.67 -0.73", "formation_energy_eV": {"r²SCAN": 0.67, "HSE06": 0.96, "DD-PBE0": 0.63, "HISS": 0.51, "HSE06, relaxed": 0.9}, "of_which_the_images'_correction_in_r²SCAN_eV": 0.09, "the_hole_as_it_relaxed_in_HSE06_directly,_with_that_method's_lengths_and_spins": {"its_anions": [{"atom": "O", "its_metals_(and_how_many_O_each_has)": "Ga at 2.08 Å (5 O), In at 2.15 Å (6 O), In at 2.28 Å (6 O)", "spin": 0.84}], "atoms_with_at_least_0.1_of_the_hole's_spin": [{"atom": "O", "its_metals_(and_how_many_O_each_has)": "Ga at 2.08 Å (5 O), In at 2.15 Å (6 O), In at 2.28 Å (6 O)", "spin": 0.84, "is_the_defect's_own_atom": true}], "from_the_chosen_site_Å": 2.61, "from_the_other_charges'_forms_Å": {"0": 4.5, "−2": 0.8}, "film's_change": {"furthest_move": "In by 0.50 Å", "bonds_broken": "1 In–O", "bonds_made": "1 In–O"}, "formation_energy_eV": {"HSE06, relaxed": 0.87}}}, {"charge": "−2", "starting_structures": "39", "it_is": "an oxide ion", "its_anions": [{"atom": "O", "its_metals_(and_how_many_O_each_has)": "Ga at 2.01 Å (5 O), Ga at 2.08 Å (5 O), In at 2.19 Å (5 O), In at 2.31 Å (6 O)", "Bader_charge_e": -1.31}], "from_the_chosen_site_Å": 1.94, "film's_change": {"furthest_move": "In by 1.16 Å", "move_over_0.5_Å": "1 In and 3 O", "bonds_broken": "3 In–O", "bonds_made": "5 In–O"}, "atoms_within_3.5_Å_xyz": "O 0.00 0.00 0.00; Ga 0.86 -1.80 -0.29; Ga -1.29 1.00 -1.30; In -1.61 -0.78 1.26; In 1.22 1.91 0.46; O 0.29 2.09 -1.49; O -0.84 -2.41 -0.79; O -2.71 0.28 -0.25; O 2.18 -1.39 1.03; O -0.31 -1.52 2.73; O -0.49 3.09 0.79; O -1.33 0.12 -2.94; O 1.50 1.39 2.56; O 2.11 -2.11 -1.66; O 3.24 1.16 0.22", "its_own_atoms'_wavenumbers_cm⁻¹": [476, 430, 356], "formation_energy_eV": {"r²SCAN": -0.17, "HSE06": -0.2, "DD-PBE0": -0.86, "HISS": -1.14, "HSE06, relaxed": -0.34}, "of_which_the_images'_correction_in_r²SCAN_eV": 0.34, "to_add_for_a_free_energy_eV": {"against": "0.2 bar of O₂", "100 °C": 0.38}}], "between_the_charges'_forms_in_r²SCAN_Å": {"0 and −1": 3.5, "0 and −2": 3.7, "−1 and −2": 0.5}, "levels_from_the_conduction_edge_eV": {"(0/−2)": {"r²SCAN": -0.48, "HSE06": -0.55, "DD-PBE0": -0.87, "HISS": -0.91, "HSE06, relaxed": -0.61}, "(0/−1)": {"r²SCAN": -0.12, "HSE06": 0.07, "DD-PBE0": -0.25, "HISS": -0.18, "HSE06, relaxed": -0.02}, "(−1/−2)": {"r²SCAN": -0.84, "HSE06": -1.16, "DD-PBE0": -1.49, "HISS": -1.65, "HSE06, relaxed": -1.21}}, "those_levels_over_the_valence_edge_eV": {"(0/−2)": {"r²SCAN": 0.8, "HSE06": 1.72, "DD-PBE0": 2.13, "HISS": 2.29, "HSE06, relaxed": 1.7}, "(0/−1)": {"r²SCAN": 1.16, "HSE06": 2.33, "DD-PBE0": 2.75, "HISS": 3.03, "HSE06, relaxed": 2.29}, "(−1/−2)": {"r²SCAN": 0.44, "HSE06": 1.1, "DD-PBE0": 1.51, "HISS": 1.56, "HSE06, relaxed": 1.1}}, "correlation_energy_U,_the_second_electron's_level_less_the_first's_eV": {"r²SCAN": -0.72, "HSE06": -1.23, "DD-PBE0": -1.24, "HISS": -1.47, "HSE06, relaxed": -1.19}, "stablest_of_these_charges_at_the_conduction_edge,_before_any_hop": {"r²SCAN": "−2", "HSE06": "−2", "DD-PBE0": "−2", "HISS": "−2", "HSE06, relaxed": "−2"}, "those_methods_agree_on_it": true, "note_on_the_runs": "A run of rough relaxations has up to four, with the time of all and the steps of the longest.", "run_times": ["rough r²SCAN relaxations of a search, in our DFT code, 46 runs (180 to 181 atoms): 140 to 1,102 s each on 4 vCPUs (AMD EPYC, Intel Xeon).", "relaxations with a learned potential, and not DFT, 2 runs (181 atoms): 7 to 8 s each on one shared H100.", "r²SCAN relaxation and single point, in our DFT code, 6 runs (180 to 181 atoms): 325 to 630 s each on 8 vCPUs (AMD EPYC, AMD EPYC 9755).", "single points in HSE06, DD-PBE0, HISS, with the search for lower states, in our DFT code, 5 runs (181 atoms): 40 to 108 s each on one H100.", "HSE06 relaxation and single point, in our DFT code, 7 runs (181 atoms): 25 to 62 s each on one H100.", "r²SCAN force constants by finite differences, in our DFT code, 4 runs (180 to 181 atoms): 335 to 618 s each on 8 vCPUs (AMD EPYC 9755, Intel Xeon).", "the molecule O₂ in each method, in our DFT code (2 atoms): 43 s on one H200.", "rough r²SCAN relaxations of a search, in our DFT code (180 atoms): 38 s on 8 vCPUs (AMD EPYC).", "single points in HSE06, DD-PBE0, HISS, with the search for lower states, in our DFT code (180 atoms): 824 s on 16 vCPUs (AMD EPYC).", "HSE06 relaxation and single point, in our DFT code (180 atoms): 433 s on 16 vCPUs (AMD EPYC).", "single points in r²SCAN, HSE06, DD-PBE0, HISS, with the search for lower states, in our DFT code (180 atoms): 4,662 s on 32 vCPUs (Intel Xeon).", "single points in HSE06, with the search for lower states, in our DFT code (180 atoms): 46 s on one H100."]}